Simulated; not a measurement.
{"formula": "BiNiIn2O6", "space_group": "R3", "property": "magnetocrystalline anisotropy and orbital moments", "method": {"name": "r²SCAN with spin–orbit coupling, by second variation with a local stand-in for r²SCAN's exchange–correlation kernel in the spins' response", "program": "dft", "known_error": "On 20 ferromagnetic metals in our tests, given their measured structures and orders, it had the measured easy direction for 15 and the anisotropy constant within a factor of two for 10, but another order can reverse its sign."}, "notes": ["The finest k-mesh has 2,744 points, with 80 empty bands and a smearing of 0.1 eV.", "An element's sites are numbered as they come in the structure.", "The remaining notes are on the crystal's structure and ground state.", "r²SCAN+U can choose the wrong magnetic order, or give one to a crystal that really has none."], "caution": "The crystal's structure or ground state is in some doubt; see the notes after the results.", "structure": {"cell": {"a": 5.506, "c": 14.527}, "sites": [["Bi", "3a", 0, 0, 0], ["Ni", "3a", 0, 0, 0.4908], ["In", "3a", 0, 0, 0.2794], ["In", "3a", 0, 0, 0.7868], ["O", "9b", 0.0104, 0.2895, 0.3935], ["O", "9b", 0.0355, 0.6775, 0.5566]], "relaxed_in": "r²SCAN+U (U = 2.4 eV on Ni)", "starting_structure": "a calculated one from the Alexandria database"}, "values": {"anisotropy_constant_MJ_per_m3": null}, "ground_state": {"method": "r²SCAN+U", "program": "dft", "energy_above_hull_meV_per_atom": 94, "magnetic_order": "ferromagnetic"}, "notes_on_the_results": {"notes": ["None of the figures below is given as a value, since it is an oxide or a halide that comes out as a metal, which is often false and then spoils the anisotropy.", "Spin–orbit coupling is added to the collinear state by second variation. In r²SCAN the spin moments within atomic spheres are Bi −0.07, Ni 1.58, O1 −0.08 μB. This calculation leaves out the U, so its moments and gap differ from the ground state's. The net spin moment gives μ₀M = 0.11 T.", "The spins come out lying in the plane at right angles to c. Along c they cost 0.105 meV per magnetic atom more, so K = −0.132 MJ/m³, to within about 0.015 from the k-points and their smearing.", "Orbital moments within atomic spheres, in second variation, with the spins along c and then along a, and positive where parallel to the atom's spin: Bi 0.003 and 0.002; Ni 0.084 and 0.084 μB.", "The remaining notes are on the crystal's structure and ground state.", "The crystal comes out as a metal with its U, which suits insulators: a U favours moments, and an order of charges or orbitals that would open a gap can be missed."]}, "run_times": {"this_property": ["r²SCAN single point with force-theorem magnetic anisotropy, 2 runs (10 atoms, 7×7×7 k-mesh, spin-polarised): 50 s and 2.6 min (14×14×14 k-mesh for the non-self-consistent bands) on 16 vCPUs (AMD EPYC).", "pymatgen, Ewald sums of magnetic dipoles: 1 s on 4 vCPUs (AMD EPYC).", "Together these used 55 vCPU-minutes."]}}